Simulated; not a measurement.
{"formula": "V12Zn3Al", "space_group": "Pmmm", "property": "magnetic ground state among collinear orders", "method": {"name": "r²SCAN", "program": "dft", "known_error": "On metals of V to Ni other than oxides and halides in our tests, it told rightly whether a magnet has a net moment or is an antiferromagnet in 82 of 96, made strong magnets' net moments 14% too large on average, and gave moments to 13 of 22 that have no magnetic order. Its competing phases and elements may have used any of our builds. Put on one zero, their energies agreed within 0.13 meV per atom in nine of ten, but about one magnetic run in fifty ended in another state."}, "notes": ["The moments are spins alone, and a site's is that within a sphere whose radius is about 0.4 of its atom's shortest bond.", "A label such as V1 counts that element's sites, in the structure's order.", "Plain r²SCAN's moments in the antiferromagnetic metals that we tested were about right where the measured ones are large, but 1 to 2 μB too high where those are about 2 μB or less. Plain r²SCAN also gives moments, small or large, to many metals that have no magnetic order."], "caution": "Some of these results are doubtful; see the notes after them.", "structure": {"cell": {"a": 4.789, "b": 4.8, "c": 9.61}, "sites": [["V", "2m", 0, 0.2514, 0], ["V", "2n", 0, 0.2507, 0.5], ["V", "2s", 0.5, 0, 0.123], ["V", "2s", 0.5, 0, 0.3719], ["V", "4x", 0.25, 0.5, 0.2493], ["Zn", "1f", 0.5, 0.5, 0], ["Zn", "2q", 0, 0, 0.2497], ["Al", "1h", 0.5, 0.5, 0.5]], "relaxed_in": "r²SCAN", "starting_structure": "a calculated one from the Alexandria database"}, "values": {"magnetic_order": "antiferromagnetic", "kind_of_order_is_decided_in_this_method": true, "net_moment_μB_per_formula_unit": 0.0, "site_moments_μB": {"V1": [1.19, -1.19], "V2": [1.14, -1.14], "V3": [1.16, -1.16], "V4": [1.13, -1.13], "V5": [0.99, -0.99, 0.84, -0.84]}, "list_of_orders": [{"order": "spins opposed in all of the V3–V3 pairs at 2.35 Å, all of the V2–V2 pairs at 2.38 Å, all of the V3–V4 pairs at 2.38 Å and half of the V5–V5 pairs at 2.38 Å (0.4 to 1.2 μB on V)", "energy_meV_per_magnetic_atom": -11.8}, {"order": "the ground state's order (spins opposed in all of the V3–V3 pairs at 2.35 Å, all of the V2–V2 pairs at 2.38 Å, all of the V3–V4 pairs at 2.38 Å and all of the V5–V5 pairs at 2.38 Å)", "energy_meV_per_magnetic_atom": -11.5}, {"order": "spins opposed in all of the V3–V3 pairs at 2.35 Å, all of the V3–V4 pairs at 2.38 Å and all of the V5–V5 pairs at 2.38 Å (0.8 to 1.1 μB on only 2/3 of the V)", "energy_meV_per_magnetic_atom": -10.1}, {"order": "parallel spins (0.6 μB on V)", "energy_meV_per_magnetic_atom": 0}]}, "ground_state": {"method": "r²SCAN", "program": "dft", "energy_above_hull_meV_per_atom": 42}, "notes_on_the_results": {"notes": ["By their coarse meshes of k-points, the list's energies can be several meV off.", "Spins are opposed in all of the V3–V3 pairs at 2.36 Å and in all of the V1–V1 pairs at 2.39 Å.", "This is the lowest state found from 46 collinear starts. The list's distances and energies, per V, are from rougher runs with fewer k-points, on the structure relaxed from parallel spins. With the two compared states relaxed and with the full k-points, this state lies 22 meV per V below parallel spins. The order that is lowest in the list has no final run to set against this one, so the pattern of the opposed spins is in doubt. The list leaves out further states, from −9.0 up.", "In its magnetic order, a distortion strains the crystal by up to 0.3% and shifts atoms by up to 0.08 Å, which is averaged out in the structure that is given."]}}